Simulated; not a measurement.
{"formula": "Ba8CuIn2", "space_group": "C2/m", "property": "magnetic ground state among collinear orders", "method": {"name": "r²SCAN", "program": "our DFT code", "known_error": "On metals with no moment on V to Ni or in an f shell in our tests, it told rightly whether a magnet has a net moment or is an antiferromagnet in 4 of 7, gave moments to 7 of 18 that have no magnetic order, and made weak magnets' moments several times too large. Its competing phases and elements may have used any of our builds. Put on one zero, their energies agreed within 0.13 meV per atom in nine of ten, but about one magnetic run in fifty ended in another state."}, "notes": ["The moments are spins alone, and a site's is that within a sphere whose radius is about 0.4 of its atom's shortest bond.", "A label such as Ba1 counts that element's sites, in the structure's order."], "caution": "Some of these results are doubtful; see the notes after them.", "structure": {"cell": {"a": 21.141, "b": 5.999, "c": 8.191, "beta": 107.4}, "sites": [["Ba", "4i", 0.0981, 0, 0.4294], ["Ba", "4i", 0.1568, 0, 0.9574], ["Ba", "4i", 0.2918, 0, 0.7052], ["Ba", "4i", 0.4725, 0, 0.2044], ["Cu", "2a", 0, 0, 0], ["In", "4i", 0.3163, 0, 0.2934]], "relaxed_in": "r²SCAN", "starting_structure": "a calculated one from the Alexandria database"}, "values": {"magnetic_order": "antiferromagnetic", "kind_of_order_is_decided_in_this_method": true, "net_moment_μB_per_formula_unit": 0.0, "site_moments_μB": {"Ba1": [0.04, -0.04], "Ba3": [0.06, -0.06]}, "list_of_orders": [{"order": "the ground state's order", "energy_meV_per_magnetic_atom": -11.8}, {"order": "parallel spins", "energy_meV_per_magnetic_atom": 0}, {"order": "no moments", "energy_meV_per_magnetic_atom": 4.2}]}, "ground_state": {"method": "r²SCAN", "program": "our DFT code", "energy_above_hull_meV_per_atom": 38}, "repeats": [{"of": "relaxation and ground state", "report": ["VASP relaxed Ba₈CuIn₂ again in r²SCAN, from our DFT code's structure and magnetic order, with VASP's own PAW files and energies of the elements. Our DFT code's values are in brackets.", "It has space group C2/m, with a = 21.144 Å (21.141 Å), b = 5.999 Å (5.999 Å), c = 8.195 Å (8.191 Å), β = 107.39° (107.40°), and no atom shifted by more than 0.002 Å within the cell.", "Formation energy: −0.224 eV per atom (−0.224).", "Volume: 45.09 Å³ per atom (45.06).", "Gap: 0.00 eV (0.00).", "Largest site moment: 0.06 μB (0.06).", "The repeat started only from the ground state's magnetic order, so it doesn't test which order is lowest."], "run_times": {"this_calculation": ["The learned potential PET-OMat, finite-difference Hessian to precondition DFT's relaxation (11 atoms): 9 s on 4 vCPUs (Intel Xeon).", "VASP, r²SCAN relaxation (11 atoms, 200 k-points, spin-polarised, 3 steps): 35 min on 32 vCPUs (AMD EPYC).", "VASP, r²SCAN single point with band energies (11 atoms, 200 k-points, bands at 106 k-points, spin-polarised): 26 min on 32 vCPUs (AMD EPYC).", "Together these used 33 vCPU-hours."]}}], "notes_on_the_results": {"notes": ["By their coarse meshes of k-points, the list's energies can be several meV off.", "Spins are opposed in all of the Ba1–Ba3 pairs at 4.04 Å and in none at 4.14 Å. The spins form alternating (110) layers, 1.1 to 2.4 Å apart. Only some starts reach its moments, and DFT often gives such a metal moments that the real one lacks, so this one's may not be real.", "This is the lowest state found from seven collinear starts. The list's distances and energies, per magnetic atom, are from rougher runs with fewer k-points, on the structure relaxed from parallel spins. With the two compared states relaxed and with the full k-points, this state lies 13.3 meV per magnetic atom below parallel spins. Most of the moment lies outside the spheres of the atoms that count as magnetic, so these energies aren't couplings between those atoms' spins. The atoms that count as magnetic here are half of the Ba."]}}